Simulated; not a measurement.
{"formula": "Mg2TaNbN4", "space_group": "P2/m", "property": "band gap", "method": {"name": "HSE06, without phonons or spin–orbit coupling, but for the values that name the coupling", "program": "dft", "known_error": "In our tests HSE06 closed several narrow gaps, of up to 0.3 eV, and an optical one of 0.75 eV. A zero can also be false where the real crystal has a lower symmetry."}, "notes": ["The calculation keeps the crystal's symmetry, so it could miss a gap that needs orbitals or charges to order, or atoms to pair."], "values": {"band_gap_eV": 0.0, "band_gap_with_spin_orbit_eV": 0.0}, "structure": {"cell": {"a": 5.285, "b": 3.049, "c": 5.457, "beta": 108.79}, "sites": [["Mg", "1a", 0, 0, 0], ["Mg", "1e", 0.5, 0.5, 0], ["Ta", "1f", 0, 0.5, 0.5], ["Nb", "1g", 0.5, 0, 0.5], ["N", "2m", 0.2439, 0, 0.7424], ["N", "2n", 0.248, 0.5, 0.255]], "relaxed_in": "r²SCAN", "starting_structure": "a calculated one from the Alexandria database"}, "ground_state": {"method": "r²SCAN", "program": "dft", "energy_above_hull_meV_per_atom": 105, "band_gap_eV": 0.0, "band_gap_with_spin_orbit_eV": 0.0, "magnetic_order": "none"}, "notes_on_the_results": {"notes": ["When HSE06 is made self-consistent with spin–orbit coupling, there is still no gap."]}, "run_times": {"this_property": ["HSE06 single point with band energies (8 atoms, 180 k-points, bands at 12 k-points): 12 s on 16 vCPUs (AMD EPYC).", "HSE06 single point (8 atoms, 180 k-points): 20 s on 16 vCPUs (Intel Xeon).", "r²SCAN+SOC single point with band energies (8 atoms, 320 k-points, with a search for the band edges over many further k-points): 13 s on 16 vCPUs (Intel Xeon).", "HSE06+SOC single point with band energies (8 atoms, 180 k-points, bands at 2 k-points): 2.7 min on 16 vCPUs (Intel Xeon).", "Together these used 55 vCPU-minutes."]}}